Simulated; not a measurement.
{"formula": "BaCa2Si3O9", "space_group": "P-1", "property": "point defect", "of": {"defect": "P on Si's site", "site": ["Si", "2i", 0.2306, 0.7351, 0.4809]}, "method": {"name": "r²SCAN supercell at one k-point, searched from several starting structures in PBEsol, corrected for its size, and set against HSE06's band edges", "program": "VASP 6.6.1, with our DFT code for the band edges and the permittivity, and pydefect 0.10.1 for the correction"}, "notes": ["The remaining notes are on the crystal's structure and ground state.", "The gap in r²SCAN is typically 20 to 30% too narrow, by our tests."], "caution": "Some of these results are doubtful; see the notes after them.", "values": {"host_band_gap_eV": 6.51, "stable_charges": [1, -1], "transition_levels": [{"charges": "+1/-1", "above_valence_band_eV": 4.7, "below_conduction_band_eV": 1.81}], "formation_energy_with_fermi_level_at_valence_band_top_eV": {"+1": -2.98, "-1": 6.42}, "formation_energy_with_fermi_level_in_mid_gap_eV": 0.27, "growth_for_these_energies": {"favours_the_defect": "most", "chemical_potentials_from_elements_at_0_K_eV": {"P": -0.03, "Si": -1.43}, "in_equilibrium_with": ["solid CaSiO₃ from the Materials Project", "solid BaP₁₀ from the Materials Project", "solid Ba₃(PO₄)₂ from the Materials Project", "solid BaSi₂O₅ from the Materials Project"]}}, "structure": {"cell": {"a": 6.693, "b": 6.759, "c": 9.622, "alpha": 88.28, "beta": 69.79, "gamma": 77.73}, "sites": [["Ba", "2i", 0.1691, 0.4515, 0.1514], ["Ca", "2i", 0.2261, 0.9379, 0.8277], ["Ca", "2i", 0.2749, 0.2208, 0.4891], ["Si", "2i", 0.2306, 0.7351, 0.4809], ["Si", "2i", 0.2917, 0.9413, 0.1951], ["Si", "2i", 0.3766, 0.4036, 0.7764], ["O", "2i", 0.0385, 0.6407, 0.5866], ["O", "2i", 0.138, 0.8618, 0.3548], ["O", "2i", 0.1534, 0.0087, 0.0892], ["O", "2i", 0.2275, 0.601, 0.8755], ["O", "2i", 0.2337, 0.2669, 0.7366], ["O", "2i", 0.337, 0.8729, 0.5557], ["O", "2i", 0.4001, 0.1134, 0.2328], ["O", "2i", 0.4252, 0.5454, 0.3722], ["O", "2i", 0.4826, 0.7298, 0.1242]], "relaxed_in": "r²SCAN", "starting_structure": "a measured one from the Crystallography Open Database"}, "ground_state": {"method": "r²SCAN", "program": "our DFT code", "energy_above_hull_meV_per_atom": 0, "magnetic_order": "none"}, "notes_on_the_results": {"notes": ["Charges from +1 to −1 were calculated, in a supercell of 90 atoms whose images lie 10.5 Å apart. There, at one mean-value k-point, away from Γ, VASP relaxed 14 defect structures with PBEsol, and then, with r²SCAN, the best at each charge that the defect held. A relaxation stops, often at its first step in the second functional, once it is predicted to gain under 4 meV more in the first or 8 meV in the second, and that gain is counted. One that runs out of steps may have up to 50 meV left. The size correction (after Kumagai and Oba) uses a static permittivity of 8.8 to 12.1 by axis. Of three sites it is on the one that is lowest at a charge of +1, by 0.16 and 0.21 eV in PBEsol. Its other charges were started only there, and on another site its levels may differ.", "Aligned by the mean electrostatic potential, HSE06's valence-band top lies 0.81 eV below r²SCAN's, and its conduction-band bottom 0.24 eV above r²SCAN's, whose gap is 5.47 eV with the supercell's settings. Unless it is said below, a deep level stays put while those edges move, so its depth changes by that edge's shift.", "The level (+1/−1) takes more than one electron at once (negative U), and there the charge 0 lies 0.11 eV higher with its electron self-trapped (and its self-interaction taken out).", "At a charge of +1, it has 4 O at 1.49 to 1.60 Å, where Si had 4 O at 1.58 to 1.69 Å. At a charge of −1, it has 3 O at 1.52 to 1.69 Å, where Si had 4 O at 1.58 to 1.69 Å (of which 1 O is now 3.32 Å away), and lies 1.0 Å off the site, and one O atom has moved 0.7 Å away from the defect's site.", "The following capture's numbers are only for information, and aren't settled, since one of its two states is never stable. At a charge of 0 the defect can capture a hole from the valence-band top, which frees 4.81 eV. The atoms then move, by 4.6 amu^½ Å in mass-weighted distance, and give 3.72 eV to phonons, so the emission peaks at 1.09 eV. Of that relaxation, 0.48 eV is the correction for the cell's size, mostly for the ions' polarisation beyond it. The motion and its forces are only those within the cell. By the forces that set off that motion, the phonons' mean energy is 48 meV, and so the Huang–Rhys factor is 77. That makes the band 1.00 eV wide at half its height in the cold, and 1.17 eV at 300 K. The two states' parabolas cross 0.08 eV up, which is the classical barrier to capture without light. Any error in HSE06's gap passes into these energies. This capture is at the level (+1/0), 4.81 eV above the valence-band top and 1.70 eV below the conduction-band bottom. That isn't among the levels above, since the state at a charge of 0 misses being stable by 0.11 eV where it comes nearest. In that state the electron traps itself. 31% of its orbital is on one P, with 59% in all on four O nearby. The P's 4 bonds to O, of 1.49 to 1.60 Å, lengthen by between 0.03 and 0.53 Å. The P moves 0.24 Å relative to those neighbours.", "With the Fermi level at the valence-band top, the formation energy is 1.83 eV at a charge of 0. By these runs that charge is never stable.", "O₂ is taken as no richer than at 1000 K and 1 bar, and all else is at 0 K. With the Fermi level less than 2.98 eV above the valence-band top, or less than 0.09 eV below the conduction-band bottom, its energy is below zero, so it would form until it had pushed the Fermi level back.", "Only the nearest neighbours are listed, so longer bonds may be left out. HSE06 often makes so wide a gap too narrow, by a few tenths of an eV or, in the widest, by over 2 eV, so levels may lie further from one edge or both than is given, and one just inside the true gap may be missed. The edges' error also passes into the formation energies of charged states, and of those with a shallow or localised carrier."], "on_the_method": {"known_error": "Twenty donors' levels were 0.15 eV from measured ones on average, but the seven deeper than 0.1 eV were 0.4 off and the worst 1.4; formation energies were 0.5 eV off for Schottky and Frenkel pairs, nearly all in halides, and a like calculation of neutral oxygen vacancies was 0.8 eV off."}}, "run_times": {"this_property": ["Our DFT code, r²SCAN single point (30 atoms, 24 k-points): 13 s on 4 vCPUs (AMD EPYC).", "Our DFT code, HSE06 single point with band energies (30 atoms, 18 k-points, bands at 3 k-points): 3.0 min on 16 vCPUs (AMD EPYC).", "Our DFT code, r²SCAN single point with band energies (30 atoms, 60 k-points, bands at 4 k-points): 13 s on 16 vCPUs (AMD EPYC).", "Our DFT code, r²SCAN DFPT Γ-point phonons, permittivity and Born charges with their ground state (30 atoms, 24 k-points, further k-points of its own for the field's response): 80 s on 16 vCPUs (AMD EPYC).", "pydefect, finite-size charge corrections, 18 runs: 2 to 3 s each on 4 vCPUs (AMD EPYC), summing to 42 s.", "Its runs, timed or not, include those on the perfect crystal, and any on an element, but not those behind its hull of competing phases."]}}